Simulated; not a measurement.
{"formula": "CsRbSnTe3", "space_group": "P-1", "property": "relaxed structure and formation energy", "method": {"name": "r²SCAN+rVV10", "program": "dft"}, "notes": ["A learned potential took the relaxation's first steps, and DFT finished it. No distortion of lower symmetry was looked for, except any that an order of spins or orbitals brings, so the crystal may be unstable against one.", "The values with spin–orbit coupling rest on a further run, with no atom moved. All the others leave it out.", "The hull is built from a list of measured and predicted phases of these elements, in the same method. Most of those were relaxed by a learned potential and then loosely by DFT, which in a few left the potential's cell as it was.", "A label such as Te1 counts that element's sites, in the structure's order.", "The formation energy is relative to bcc Cs, bcc Rb, grey Sn and trigonal Te.", "Our list of phases has no other structure of this formula, so none was compared.", "The gap in r²SCAN+rVV10 is typically 20 to 30% too narrow, by our tests.", "With spin–orbit coupling a gap in r²SCAN+rVV10 is usually too narrow, so it needn't be nearer the real one than the gap without."], "values": {"formation_energy_eV_per_atom": -0.852, "energy_above_hull_meV_per_atom": 14, "cohesive_energy_eV_per_atom": 2.95, "band_gap_eV": 1.34, "gap_is_direct": false, "least_direct_gap_eV": 1.46, "density_g_per_cm3": 4.45, "volume_Å3_per_atom": 44.75, "magnetic_order": "none", "formation_energy_with_spin_orbit_eV_per_atom": -0.85, "band_gap_with_spin_orbit_eV": 1.19, "least_direct_gap_with_spin_orbit_eV": 1.37, "dimensions_of_bonding": 3, "is_polar": false, "nearest_neighbours_Å": {"Sn–Te": 2.69, "Rb–Te": 3.66, "Cs–Te": 3.79}, "neighbours": {"Cs": "7 Te at 3.79 to 4.29 Å [1 more Te at 4.86 Å]", "Rb": "7 Te (6 at 3.66 to 3.92 and 1 at 4.43 Å) and 1 Sn at 4.23 Å", "Sn": "4 Te at 2.69 to 2.86 Å [SnTe₄ tetrahedron, angles 93 to 118°]", "Te1": "1 Sn at 2.70 Å, 3 Rb (1 at 3.67, 1 at 3.80 and 1 at 3.92 Å) and 2 Cs at 3.79 and 3.85 Å", "Te2": "2 Sn at 2.82 and 2.86 Å (87° apart), 2 Rb at 3.77 and 4.43 Å and 2 Cs at 3.98 and 4.29 Å", "Te3": "1 Sn at 2.69 Å, 2 Rb at 3.66 Å and 3 Cs (1 at 3.82, 1 at 3.84 and 1 at 3.93 Å)"}, "shortest_distances_of_other_pairs_Å": {"Sn–Sn": 3.89}, "lowest_mixture_of_other_formulas": [{"formula": "Rb2SnTe3", "space_group": "Cmce", "share_of_atoms": 0.5, "formation_energy_eV_per_atom": -0.848, "structure_is_by_analogy": true}, {"formula": "Cs3SnTe3", "space_group": "C2/c", "share_of_atoms": 0.233, "formation_energy_eV_per_atom": -1.072, "structure_is_from": "the Materials Project"}, {"formula": "Cs2SnTe4", "space_group": "Pnma", "share_of_atoms": 0.233, "formation_energy_eV_per_atom": -0.778, "structure_is_from": "the Materials Project"}, {"formula": "SnTe", "space_group": "Fm-3m", "share_of_atoms": 0.033, "formation_energy_eV_per_atom": -0.283, "structure_is_from": "the Materials Project"}], "energy_above_that_mixture_meV_per_atom": 14}, "structure": {"cell": {"a": 7.667, "b": 8.375, "c": 9.651, "alpha": 74.46, "beta": 73.39, "gamma": 66.71}, "sites": [["Cs", "2i", 0.1367, 0.4753, 0.1803], ["Rb", "2i", 0.3967, 0.8002, 0.3865], ["Sn", "2i", 0.1437, 0.937, 0.809], ["Te", "2i", 0.1334, 0.1886, 0.5658], ["Te", "2i", 0.2335, 0.0418, 0.0308], ["Te", "2i", 0.3529, 0.5998, 0.7756]], "relaxed_in": "r²SCAN+rVV10", "before_relaxation": {"source": "a calculated one from the Open Quantum Materials Database", "space_group": "P-1", "cell": {"a": 7.803, "b": 8.71, "c": 9.839, "alpha": 75.12, "beta": 71.82, "gamma": 66.07}, "sites": [["Cs", "2i", 0.1506, 0.4667, 0.1816], ["Rb", "2i", 0.3997, 0.8017, 0.3862], ["Sn", "2i", 0.139, 0.9377, 0.8094], ["Te", "2i", 0.1301, 0.183, 0.5726], ["Te", "2i", 0.2409, 0.0342, 0.0244], ["Te", "2i", 0.3408, 0.6068, 0.7716]]}}, "notes_on_the_results": {"notes": ["Through its 4 Te, Sn shares an edge with 1 Sn. That count leaves out Cs and Rb.", "No moments survive from a start with parallel spins.", "The band gap is indirect, from Γ to a point near k = (0.19, 0.49, −0.01). The least direct gap lies at a point near k = (0.04, 0.44, −0.01). Here k is in the reciprocal axes of the conventional cell."], "on_the_method": {"known_error": "On compounds with a large volume per atom in our tests, it missed measured formation enthalpies by 0.06 eV per atom and volumes by 1.7% on average. Its competing phases and elements may have used any of our builds. Put on one zero, their energies agreed within 0.13 meV per atom in nine of ten, but about one magnetic run in fifty ended in another state."}}, "run_times": {"relaxation_and_ground_state": ["The learned potential PET-MAD, first guess at the structure, which DFT may not use (12 atoms): 13 s on 4 vCPUs (AMD EPYC).", "r²SCAN+rVV10 single point (12 atoms, 18 k-points, spin-polarised): 8 s on 16 vCPUs (AMD EPYC).", "r²SCAN+rVV10 single point (12 atoms, 12 k-points): 18 s on 4 vCPUs (Intel Xeon).", "r²SCAN+rVV10 relaxation, 2 runs (12 atoms): 11 s (80 k-points, 2 steps) and 15 s (18 k-points, 10 steps) on 16 vCPUs (AMD EPYC).", "r²SCAN+rVV10 single point with band energies, 3 runs (12 atoms, 3×3×3 k-mesh): from 9 s (bands at 30 k-points) to 29 s (bands at 93 k-points) on 16 vCPUs, summing to 49 s.", "r²SCAN+rVV10+SOC single point with band energies, 2 runs (12 atoms, 12 k-points): 18 s (with a search for the band edges over many further k-points) and 40 s (bands at 16 k-points) on 16 vCPUs.", "Together these used 40 vCPU-minutes."]}}